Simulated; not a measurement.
{"formula": "Cs3Zr2Cl9", "space_group": "P6_3/mmc", "property": "electric field gradients and quadrupole couplings", "method": {"name": "r²SCAN+rVV10", "program": "dft", "known_error": "In our tests on 74 crystals, 83 quadrupole couplings of various elements lay typically 10% from the measured ones, and within 25% four times in five, though small ones can be far off."}, "notes": ["The gradients are for atoms at rest. Vzz is the tensor's principal value of largest size. A coupling is the size of eQVzz/h, for the isotope's tabulated quadrupole moment Q (Stone, IAEA, INDC(NDS)-0833, 2021). A site's number counts its element's sites in the structure's order."], "caution": "Some of these results are doubtful; see the notes after them.", "values": {"sites": {"Cs1": {"Vzz_1e21_V_per_m2": -5.61, "asymmetry": 0.0, "isotope": "133Cs", "quadrupole_coupling_size_MHz": 0.465, "highest_NQR_line_MHz": 0.1}, "Cs2": {"Vzz_1e21_V_per_m2": 1.24, "asymmetry": 0.0, "isotope": "133Cs", "quadrupole_coupling_size_MHz": 0.103, "highest_NQR_line_MHz": 0.022}, "Zr": {"Vzz_1e21_V_per_m2": -11.0, "asymmetry": 0.0, "isotope": "91Zr", "quadrupole_coupling_size_MHz": 46.7, "highest_NQR_line_MHz": 14.0}, "Cl1": {"Vzz_1e21_V_per_m2": 3.0, "asymmetry": 0.93, "Vzz_axis": "at right angles to c", "isotope": "35Cl", "quadrupole_coupling_size_MHz": 5.92, "highest_NQR_line_MHz": 3.36}, "Cl2": {"Vzz_1e21_V_per_m2": 4.11, "asymmetry": 0.59, "Vzz_axis": "towards a neighbouring Zr", "isotope": "35Cl", "quadrupole_coupling_size_MHz": 8.11, "highest_NQR_line_MHz": 4.29}}}, "structure": {"cell": {"a": 7.386, "c": 17.701}, "sites": [["Cs", "2b", 0, 0, 0.25], ["Cs", "4f", "1/3", "2/3", 0.0742], ["Zr", "4f", "1/3", "2/3", 0.6662], ["Cl", "6h", 0.4986, -0.0028, 0.25], ["Cl", "12k", 0.1699, 0.3398, 0.5904]], "relaxed_in": "r²SCAN+rVV10", "starting_structure": "a guess, made by putting other elements into another crystal's structure, and relaxing or resizing it with learned potentials"}, "ground_state": {"method": "r²SCAN+rVV10", "program": "dft", "energy_above_hull_meV_per_atom": 7, "magnetic_order": "none"}, "notes_on_the_results": {"notes": ["By Löwdin's projections, Cl1's p orbital along the axis of Vzz holds 1.76 electrons, and the two across it 1.81 each on average; Cl2's p orbital along the axis of Vzz holds 1.75 electrons, and the two across it 1.83 each on average. These counts move charge from anions to cations, so they compare only between sites with like neighbours, and to about 0.03 electron. In our tests an imbalance of under 0.2 electron followed the gradient poorly.", "Where the asymmetry is near 1, Vzz's sign and axis say little.", "The remaining notes are on the crystal's structure and ground state.", "At its size, the gap in r²SCAN+rVV10 is typically 20 to 40% too narrow, by our tests, and can be under half the real one."]}, "run_times": {"this_property": ["r²SCAN+rVV10 single point with electric field gradients (28 atoms, 75 k-points): 10 s on 16 vCPUs (AMD EPYC).", "r²SCAN+rVV10 single point (28 atoms, 75 k-points): 22 s on 16 vCPUs (Intel Xeon).", "Together these used 8.5 vCPU-minutes."]}}